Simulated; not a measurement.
{"formula": "LiBe2AlTe4", "space_group": "I-42m", "property": "spin–orbit splittings at the band edges", "method": {"name": "r²SCAN with spin–orbit coupling", "program": "dft", "known_error": "In our tests on 11 semiconductors with no atom heavier than tellurium, r²SCAN's split-off energies were typically 5% under the measured ones (in Carrier and Wei, arXiv:cond-mat/0403409), while its gaps are usually too narrow, and its spin splittings have had only one test against measurement (Sakano et al., arXiv:1205.3005)."}, "notes": ["The bands, and so the gap, were made self-consistent with spin–orbit coupling, with no atom moved.", "Coordinates of k are in the reciprocal axes of the conventional cell.", "The remaining notes are on the crystal's structure and ground state.", "The gap in r²SCAN+rVV10 is typically 20 to 30% too narrow, by our tests.", "With spin–orbit coupling a gap in r²SCAN+rVV10 is usually too narrow, so it needn't be nearer the real one than the gap without."], "structure": {"cell": {"a": 5.872, "c": 11.86}, "sites": [["Li", "2a", 0, 0, 0], ["Be", "4d", 0, 0.5, 0.25], ["Al", "2b", 0, 0, 0.5], ["Te", "8i", 0.2486, 0.2486, 0.3643]], "relaxed_in": "r²SCAN+rVV10", "starting_structure": "a calculated one from the Alexandria database"}, "values": {"r²SCAN_gap_without_the_coupling_eV": 2.49, "r²SCAN_gap_with_the_coupling_eV": 2.2, "valence_top_at": "Γ", "conduction_bottom_at": "zone-boundary point k = (0, 0, 1)", "valence_split_off_energy_eV": 0.87, "valence_spin_splitting_meV": 0, "valence_spin_splitting_coefficient_α_eV_Å": "under 0.05", "conduction_spin_splitting_meV": 0, "conduction_spin_splitting_coefficient_α_eV_Å": 0.12}, "ground_state": {"method": "r²SCAN+rVV10", "program": "dft", "energy_above_hull_meV_per_atom": 41, "magnetic_order": "none"}, "notes_on_the_results": {"notes": ["Without the coupling, the valence edge at Γ has three levels within 101 meV. With it, the second pair of levels there lies 64 meV lower than the first, and the third 910 meV lower. That fits one threefold level which the crystal field has split, with a split-off energy of 874 meV, though the levels' orbitals weren't examined.", "Without the coupling, the conduction edge at the zone-boundary point k = (0, 0, 1) has three levels within 62 meV. With it, the second pair of levels there lies 76 meV higher than the first, and the third 81 meV higher. The closest fit to one threefold level has a split-off energy of 34 meV. That doesn't count as a value, since the fit misses one of the levels by 9.9 meV.", "Spins at the valence edge: the band's two branches lie within 1 meV of each other. Near Γ they have no splitting that is linear in k, or one with a coefficient under 0.05 eV Å. The fit gives about 0.021, which is too small to be resolved here.", "Spins at the conduction edge: the band's two branches lie within 1 meV of each other. Near the zone-boundary point k = (0, 0, 1) they part by 2αk, with a linear coefficient α of 0.12 eV Å across [0 0 1] and next to nothing along it. The spins turn the opposite way to k as k goes round the point, in Dresselhaus's pattern. Their component along any one axis makes up at most 50% of their squared length, with each direction of k weighted by its splitting squared. Rashba's pattern makes up 0% of the spins' squared length, with the same weights."]}, "run_times": {"this_property": ["r²SCAN single point, 2 runs (8 atoms): 9 s (75 k-points) and 17 s (200 k-points) on 4 vCPUs (Intel Xeon).", "r²SCAN single point with band energies, 2 runs (8 atoms, 75 k-points): 12 s (bands at 13 k-points) and 20 s (bands at 49 k-points) on 4 vCPUs (Intel Xeon).", "r²SCAN+SOC single point with band energies (8 atoms, 75 k-points, with a search for the band edges over many further k-points): 25 s on 16 vCPUs (Intel Xeon).", "Together these used 11 vCPU-minutes."]}}